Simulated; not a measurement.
{"material": "amorphous Tm₀.₆Ga₀.₄O₁.₅ on InGaAs₂", "family": "amorphous insulators on silicon, germanium and other cubic channels", "design": {"channel": "InGaAs2", "host": "Tm", "guest": "Ga", "share": 0.4, "nitrogen": 0}, "what": "one cell of amorphous Tm₀.₆Ga₀.₄O₁.₅", "formula": "Ga17Tm25O63", "method": "Quenched from the melt with the learned potential PET-MAD, which also gave the vibrations, and relaxed with its cell in r²SCAN (our DFT code). The gap with vibrations is from one snapshot, so its difference from the gap at rest is noisy. A gap is at Γ. It passes over one filled level for every 20 anions, and up to as many empty ones that are spread over fewer than ten atoms. The optical permittivity is from r²SCAN in VASP.", "check_against_measurements": {"summary": "This method failed its check, against internal photoemission from one group on 12 channels and photoemission from seven groups on silicon. Between channels, a change in the insulator's conduction edge over the channel's valence edge was 0.68 eV off (root mean square), where 0.5 was allowed and predicting no change gives 0.70. A change of insulator was 0.69 eV off for electrons, against 0.64, and 0.87 for holes, against 0.92. Without silica, both were about twice as far off as predicting no change. Against internal photoemission, the conduction edges of insulators other than silica lay 0.5 eV too low on silicon, on average, and 0.5 eV too high on germanium. Barriers for holes were 0.7 eV too high on average, and Al₂O₃'s and HfO₂'s on silicon 0.9 to 2.3 eV too high. Nine of the alloy channels weren't compared, SiGe among them. The channel's gap, which the barrier for electrons subtracts, is unchecked, as are the density, the permittivity and the bonds.", "properties": {}}, "known_limit": "Where our DFT code holds a lanthanide's 4f shell in the core, it uses pslibrary's PAW files with an added f projector. That projector was set by agreement with VASP, so a repeat in VASP isn't wholly independent.", "caveats": ["The learned potential treated Tm as Lu. DFT has Tm with its 4f shell in the core, so the edges leave out any 4f levels.", "By our own rule, a cell is partly crystallised if its cations' strongest Bragg peak is over half a perfect crystal's. Glassy ones have 0.15 to 0.4 of it, and some lie between.", "The hybrid's gaps of these glasses can miss those of real films by about 2 eV either way. Silica's is 9.9 eV against a measured 8.9 (Afanas'ev and Stesmans, 2000)."], "quench_ps": 14.1, "partly_crystallised": false, "density_g_cm3": 7.494, "optical_permittivity_zz": 3.522, "gap_ev": {"r2scan": 3.23, "hse06": 4.267, "dielectric_dependent_pbe0": 5.321, "dielectric_dependent_pbe0_with_vibrations": 5.149}, "cations": {"Ga": {"anions_around": 4.294, "median_bond_angstrom": 1.865}, "Tm": {"anions_around": 6.52, "median_bond_angstrom": 2.253}}, "largest_force_left_ev_angstrom": 0.039, "structure_from_learned_potential": {"lattice_angstrom": [[11.252, 0.0, 0.0], [0.0, 11.252, 0.0], [0.0, 0.0, 11.252]], "sites_fractional": [["O", 0.5491, 0.6239, 0.4465], ["Ga", 0.2935, 0.3017, 0.4426], ["Tm", 0.2318, 0.2173, 0.1683], ["Tm", 0.9506, 0.4822, 0.29], ["Ga", 0.2172, 0.4902, 0.3134], ["O", 0.8654, 0.3031, 0.2462], ["O", 0.4204, 0.6972, 0.9857], ["Ga", 0.5125, 0.3588, 0.3136], ["O", 0.3442, 0.0739, 0.226], ["O", 0.0187, 0.0266, 0.6186], ["Tm", 0.7416, 0.2155, 0.3688], ["O", 0.227, 0.0875, 0.7947], ["O", 0.7401, 0.2569, 0.5534], ["Ga", 0.5704, 0.4096, 0.8054], ["O", 0.4005, 0.9888, 0.4708], ["O", 0.1139, 0.3715, 0.2523], ["O", 0.3433, 0.353, 0.2813], ["O", 0.9273, 0.7858, 0.1239], ["O", 0.9301, 0.1935, 0.8328], ["Tm", 0.6762, 0.6046, 0.3059], ["O", 0.207, 0.9083, 0.5723], ["O", 0.2602, 0.4926, 0.9687], ["Ga", 0.0948, 0.5098, 0.9802], ["O", 0.0068, 0.8385, 0.4143], ["O", 0.6209, 0.076, 0.415], ["O", 0.0299, 0.5778, 0.1126], ["O", 0.6022, 0.717, 0.8083], ["Tm", 0.7616, 0.102, 0.9149], ["O", 0.8245, 0.5744, 0.4269], ["O", 0.605, 0.5012, 0.6739], ["O", 0.6924, 0.7128, 0.0586], ["Tm", 0.0993, 0.7541, 0.1943], ["Tm", 0.9491, 0.1959, 0.1079], ["Tm", 0.6966, 0.3793, 0.1264], ["O", 0.7779, 0.9102, 0.5361], ["O", 0.3746, 0.82, 0.748], ["O", 0.2363, 0.4518, 0.4772], ["O", 0.3344, 0.5819, 0.7419], ["Tm", 0.1547, 0.7361, 0.4831], ["O", 0.8399, 0.7328, 0.6881], ["Ga", 0.6659, 0.1882, 0.6784], ["Tm", 0.5307, 0.85, 0.9666], ["O", 0.466, 0.8208, 0.3059], ["O", 0.5934, 0.2429, 0.2178], ["O", 0.8382, 0.5793, 0.913], ["O", 0.0432, 0.6421, 0.6], ["Tm", 0.762, 0.8835, 0.1328], ["Ga", 0.2959, 0.4421, 0.8077], ["O", 0.2056, 0.8718, 0.3228], ["Tm", 0.4977, 0.1095, 0.106], ["Tm", 0.1073, 0.2231, 0.8588], ["Ga", 0.0271, 0.2461, 0.3773], ["O", 0.9083, 0.1195, 0.433], ["O", 0.1663, 0.3661, 0.7438], ["Tm", 0.6144, 0.8887, 0.4209], ["Tm", 0.4146, 0.1495, 0.8485], ["O", 0.6956, 0.3048, 0.7877], ["Ga", 0.6744, 0.6262, 0.92], ["O", 0.0784, 0.6094, 0.8489], ["O", 0.5808, 0.1484, 0.9374], ["Tm", 0.8658, 0.3694, 0.8603], ["Tm", 0.7508, 0.4471, 0.5586], ["O", 0.3252, 0.6032, 0.2528], ["O", 0.1171, 0.1303, 0.0292], ["O", 0.7062, 0.9169, 0.9045], ["Tm", 0.0783, 0.4539, 0.5973], ["Ga", 0.4919, 0.1202, 0.505], ["O", 0.8034, 0.5323, 0.1745], ["O", 0.5145, 0.1272, 0.6676], ["Ga", 0.8637, 0.0475, 0.5777], ["O", 0.1729, 0.1974, 0.4609], ["O", 0.3428, 0.7202, 0.5131], ["Tm", 0.4111, 0.5465, 0.0803], ["Ga", 0.1412, 0.9701, 0.7097], ["Tm", 0.4877, 0.6558, 0.654], ["Ga", 0.4162, 0.6791, 0.3705], ["Ga", 0.3526, 0.9382, 0.3111], ["Ga", 0.3743, 0.8734, 0.5945], ["O", 0.4239, 0.3415, 0.8041], ["O", 0.5835, 0.9445, 0.1276], ["O", 0.6641, 0.4004, 0.3803], ["Tm", 0.2569, 0.7176, 0.8649], ["Ga", 0.8719, 0.6427, 0.0681], ["O", 0.595, 0.4819, 0.9553], ["O", 0.7955, 0.2804, 0.0107], ["Tm", 0.2113, 0.9708, 0.975], ["O", 0.8384, 0.0508, 0.0853], ["O", 0.0278, 0.3627, 0.9732], ["O", 0.9719, 0.3769, 0.4596], ["O", 0.9018, 0.4702, 0.6937], ["Ga", 0.9463, 0.628, 0.751], ["O", 0.7626, 0.0598, 0.7114], ["O", 0.0988, 0.6113, 0.3405], ["O", 0.5522, 0.8376, 0.5942], ["O", 0.7387, 0.7888, 0.3202], ["Tm", 0.8685, 0.7494, 0.4915], ["O", 0.1341, 0.8688, 0.8329], ["O", 0.3492, 0.2195, 0.0209], ["Tm", 0.7052, 0.8613, 0.7213], ["Tm", 0.0925, 0.0085, 0.4273], ["O", 0.398, 0.9857, 0.9603], ["O", 0.546, 0.49, 0.2028], ["O", 0.2021, 0.7996, 0.0498], ["O", 0.4517, 0.272, 0.4629], ["O", 0.0663, 0.1334, 0.261]]}, "structure_after_r2scan": {"lattice_angstrom": [[11.352, -0.154, -0.179], [-0.154, 11.445, 0.014], [-0.179, 0.014, 10.947]], "sites_fractional": [["O", 0.5525, 0.6243, 0.4405], ["Ga", 0.3002, 0.306, 0.452], ["Tm", 0.2357, 0.2166, 0.1688], ["Tm", 0.9491, 0.4801, 0.2938], ["Ga", 0.2165, 0.4889, 0.3164], ["O", 0.8648, 0.3065, 0.2459], ["O", 0.4122, 0.6957, 0.9857], ["Ga", 0.5143, 0.3587, 0.3145], ["O", 0.3314, 0.0572, 0.207], ["O", 0.0217, 0.0233, 0.6227], ["Tm", 0.7467, 0.2207, 0.3724], ["O", 0.23, 0.091, 0.7973], ["O", 0.744, 0.2697, 0.558], ["Ga", 0.5649, 0.408, 0.8021], ["O", 0.4051, 0.9871, 0.4607], ["O", 0.1133, 0.3696, 0.2536], ["O", 0.3446, 0.3508, 0.284], ["O", 0.9265, 0.7774, 0.1173], ["O", 0.9199, 0.1952, 0.827], ["Tm", 0.6775, 0.612, 0.2913], ["O", 0.2146, 0.9151, 0.5715], ["O", 0.2581, 0.4803, 0.9718], ["Ga", 0.0968, 0.501, 0.9797], ["O", 0.007, 0.8411, 0.4134], ["O", 0.6248, 0.0805, 0.4192], ["O", 0.0336, 0.5719, 0.1125], ["O", 0.5997, 0.7189, 0.8117], ["Tm", 0.7584, 0.1034, 0.9175], ["O", 0.8261, 0.5777, 0.4224], ["O", 0.5974, 0.5056, 0.6739], ["O", 0.673, 0.7093, 0.0703], ["Tm", 0.101, 0.7495, 0.1926], ["Tm", 0.952, 0.2023, 0.1083], ["Tm", 0.6941, 0.3753, 0.1244], ["O", 0.7791, 0.9117, 0.5366], ["O", 0.3765, 0.8146, 0.7464], ["O", 0.2415, 0.4509, 0.4841], ["O", 0.3278, 0.5811, 0.7424], ["Tm", 0.1545, 0.7434, 0.4861], ["O", 0.8339, 0.732, 0.6895], ["Ga", 0.6673, 0.1897, 0.6741], ["Tm", 0.5286, 0.8438, 0.9728], ["O", 0.4598, 0.8169, 0.2986], ["O", 0.5906, 0.2423, 0.2209], ["O", 0.8294, 0.5794, 0.9103], ["O", 0.0404, 0.6536, 0.6046], ["Tm", 0.7678, 0.8823, 0.1237], ["Ga", 0.2942, 0.4398, 0.806], ["O", 0.2001, 0.8696, 0.3229], ["Tm", 0.5005, 0.1019, 0.1112], ["Tm", 0.0999, 0.2177, 0.8487], ["Ga", 0.0372, 0.2494, 0.3831], ["O", 0.9108, 0.1245, 0.4392], ["O", 0.1606, 0.3667, 0.7422], ["Tm", 0.6149, 0.8941, 0.4099], ["Tm", 0.4161, 0.1501, 0.8466], ["O", 0.6867, 0.3065, 0.7881], ["Ga", 0.6684, 0.625, 0.926], ["O", 0.0754, 0.6078, 0.8526], ["O", 0.5813, 0.1466, 0.9439], ["Tm", 0.8623, 0.3677, 0.8543], ["Tm", 0.7399, 0.4581, 0.5561], ["O", 0.3232, 0.5967, 0.2489], ["O", 0.1158, 0.1353, 0.0264], ["O", 0.7081, 0.9144, 0.9155], ["Tm", 0.0791, 0.4674, 0.5993], ["Ga", 0.4925, 0.1199, 0.4999], ["O", 0.804, 0.5299, 0.1688], ["O", 0.5157, 0.1266, 0.6674], ["Ga", 0.8666, 0.0469, 0.5829], ["O", 0.1819, 0.1976, 0.4662], ["O", 0.3435, 0.7224, 0.509], ["Tm", 0.4117, 0.542, 0.0769], ["Ga", 0.1493, 0.9701, 0.7113], ["Tm", 0.4821, 0.6574, 0.6553], ["Ga", 0.4166, 0.6763, 0.3676], ["Ga", 0.3473, 0.9288, 0.3029], ["Ga", 0.381, 0.8756, 0.5916], ["O", 0.4176, 0.3401, 0.7982], ["O", 0.5918, 0.944, 0.1412], ["O", 0.6693, 0.4021, 0.3756], ["Tm", 0.2538, 0.7218, 0.8662], ["Ga", 0.8825, 0.6325, 0.0639], ["O", 0.5893, 0.4806, 0.9553], ["O", 0.7953, 0.2804, 0.0102], ["Tm", 0.2215, 0.9787, 0.9882], ["O", 0.8438, 0.0528, 0.0881], ["O", 0.0262, 0.3575, 0.9688], ["O", 0.98, 0.3765, 0.4625], ["O", 0.8994, 0.4759, 0.6898], ["Ga", 0.9416, 0.6301, 0.7506], ["O", 0.757, 0.0601, 0.7102], ["O", 0.1031, 0.608, 0.3473], ["O", 0.5525, 0.8395, 0.5901], ["O", 0.741, 0.792, 0.3197], ["Tm", 0.8665, 0.7542, 0.4885], ["O", 0.1418, 0.8728, 0.8386], ["O", 0.3533, 0.2121, 0.0226], ["Tm", 0.7053, 0.8606, 0.7231], ["Tm", 0.0908, 0.0112, 0.4261], ["O", 0.4047, 0.9821, 0.9596], ["O", 0.5455, 0.4854, 0.2011], ["O", 0.2067, 0.8041, 0.0551], ["O", 0.4577, 0.2728, 0.4674], ["O", 0.0674, 0.1363, 0.2646]]}, "run_times": ["r²SCAN and HSE06 on the channel's crystal in our DFT code (8 atoms): 279 s on 16 vCPUs (AMD EPYC).", "melt, quench and vibrations of the glass with PET-MAD, 6 runs (105 atoms): 3,991 to 8,669 s each on 4 vCPUs (AMD EPYC).", "r²SCAN relaxation of the glass in our DFT code, 6 runs (105 atoms): 223 to 891 s each on 16 vCPUs (AMD EPYC, Intel Xeon).", "levels of the glass in our DFT code, once with HSE06 and twice with dielectric-dependent PBE0, 6 runs (105 atoms): 265 to 707 s each on 16 vCPUs (AMD EPYC, Intel Xeon).", "melt and quench of the insulator on the channel with PET-MAD, 10 runs (250 atoms): 590 to 1,364 s each on 16 vCPUs (AMD EPYC, Intel Xeon).", "r²SCAN relaxation of the stack in our DFT code, 10 runs (250 atoms): 371 to 1,033 s each on 16 vCPUs (AMD EPYC, Intel Xeon)."]}